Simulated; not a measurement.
{"formula": "Sn2P2S6", "space_group": "P2_1/c", "property": "relaxed structure and ground state", "method": {"name": "LDA", "program": "dft", "in_general": "The crystal is relaxed with density functional theory in a plane-wave PAW code, using LDA, the local density approximation, with spin. DFT starts from a learned potential's guess (PET-MAD or PET-OMat) where that lies near the starting structure, and from the starting structure too where the guess goes far. A few collinear magnetic orders are tried wherever a moment survives, and the relaxation keeps the starting symmetry unless such an order lowers it. All this is at 0 K, for perfectly ordered crystals, without zero-point energy, spin–orbit coupling, a Hubbard U or long-range dispersion forces.", "caveats": ["Its PAW files were made for PBE, and in tests two programs' LDA formation energies typically differed by 0.01 eV per atom, and by 0.02 in oxides."]}, "notes": ["Its formula, as written here, counts as 2 formula units."], "values": {"volume_Å3_per_atom": 21.1, "density_g_per_cm3": 3.87, "formation_energy_eV_per_atom": -0.396, "band_gap_eV": 1.32, "least_direct_gap_eV": 1.55, "magnetic_order": "none"}, "structure": {"cell": {"a": 6.419, "b": 7.301, "c": 10.934, "beta": 124.56}, "sites": [["Sn", "4e", 0.2162, 0.1242, 0.2549], ["P", "4e", 0.133, 0.6101, 0.0684], ["S", "4e", 0.0976, 0.1922, 0.9416], ["S", "4e", 0.2921, 0.6937, 0.962], ["S", "4e", 0.3806, 0.0021, 0.7701]], "relaxed_in": "LDA", "starting_structure": "a measured one from the Crystallography Open Database", "before_relaxation": {"space_group": "Pc", "cell": {"a": 6.513, "b": 7.488, "c": 11.31, "beta": 124}, "sites": [["Sn", "2a", 0, 0.1144, 0], ["Sn", "2a", 0.4363, 0.3755, 0.5009], ["P", "2a", 0.0682, 0.3608, 0.6566], ["P", "2a", 0.322, 0.1447, 0.7904], ["S", "2a", 0.0979, 0.052, 0.278], ["S", "2a", 0.2975, 0.4483, 0.1672], ["S", "2a", 0.4813, 0.0633, 0.6877], ["S", "2a", 0.5606, 0.2437, 0.9879], ["S", "2a", 0.8361, 0.2511, 0.4628], ["S", "2a", 0.8992, 0.4462, 0.7518]]}}, "measured": ["The calculation began from the structure of COD 7222638 (Zeitschrift für Naturforschung B 29, 312, 1974)."], "notes_on_the_results": {"notes": ["Relaxed Sn₂P₂S₆ (its formula unit is taken as SnPS₃): space group P2_1/c, 20 atoms in the primitive cell, 21.10 Å³ per atom, 3.87 g/cm³", "The crystal began in space group Pc with 20 atoms in the primitive cell, and ended within 0.03 Å of this higher symmetry.", "Neighbours: Sn has 8 S at 2.88 to 3.10 Å. P has 3 S (1 at 2.02 and 2 at 2.03 Å) and 1 P at 2.20 Å. S1 has 1 P at 2.03 Å and 3 Sn (1 at 2.88, 1 at 3.02 and 1 at 3.10 Å). S2 has 1 P at 2.03 Å and 3 Sn (1 at 2.95, 1 at 3.04 and 1 at 3.08 Å). S3 has 1 P at 2.02 Å and 2 Sn at 2.90 Å. The shortest Sn–P distance is 3.47 Å.", "DFT ends in this structure both from the starting structure and from a learned potential's guess.", "Formation energy: −0.396 eV per atom, from white Sn (space group I4_1/amd; LDA puts this form 18 meV per atom lower than grey Sn), black P (space group Cmce; measured enthalpies usually start from red P or else from white P, which lies higher) and orthorhombic S₈ (space group Fddd).", "Magnetism: no moments survive from a start with parallel spins.", "Band gap (LDA): 1.32 eV, indirect, from a point near k = (0, 0.33, 0) to a point near k = (0.42, 0, −0.68). The least direct gap is 1.55 eV, at a point near k = (0.42, 0, −0.66). Here k is in the reciprocal axes of the conventional cell."]}, "run_times": {"this_calculation": ["LDA single point, 2 runs (20 atoms, 24 k-points, spin-polarised): 19 to 20 s each on 4 vCPUs (Intel Xeon).", "LDA relaxation, 2 runs (20 atoms): 10 s (96 k-points, 2 steps) and 21 s (24 k-points, 12 steps) on 16 vCPUs (AMD EPYC).", "LDA relaxation, 3 runs (20 atoms): from 12 s (24 k-points, 2 steps) to 24 s (18 k-points, 7 steps) on 4 vCPUs (Intel Xeon), summing to 60 s.", "LDA single point with band energies (20 atoms, 24 k-points, bands at 80 k-points): 13 s on 16 vCPUs (AMD EPYC).", "LDA single point with band energies, 3 runs (20 atoms, 24 k-points): from 13 s (bands at 11 k-points) to 22 s (bands at 30 k-points) on 4 vCPUs (Intel Xeon), summing to 49 s.", "Together these used 22 vCPU-minutes."]}}